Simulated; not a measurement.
{"formula": "Sr3LuRhO6", "space_group": "R-3c", "property": "relaxed structure and formation energy", "method": {"name": "r²SCAN", "program": "dft", "known_error": "On oxides and halides in our tests, it missed measured formation enthalpies by 0.07 eV per atom and volumes by 1% on average. Its competing phases and elements may have used any of our builds. Put on one zero, their energies agreed within 0.13 meV per atom in nine of ten, but about one magnetic run in fifty ended in another state."}, "notes": ["A learned potential took the relaxation's first steps, and DFT finished it. No distortion of lower symmetry was looked for, except any that an order of spins or orbitals brings, so the crystal may be unstable against one.", "The hull is built from a list of measured and predicted phases of these elements, in the same method. Most of those were relaxed by a learned potential and then loosely by DFT, which in a few left the potential's cell as it was.", "In our tests the cohesive energies of 22 transition metals missed by 0.4 eV per atom on average, and a compound carries its elements' errors in proportion.", "The formation energy is relative to fcc Sr (ferromagnetic in r²SCAN, unlike the real metal; the moments lower that metal by about 8 meV per Sr atom), hcp Lu (ferromagnetic in r²SCAN, unlike the real metal; the moments lower that metal by about 25 meV per Lu atom), fcc Rh and O₂ molecules.", "Our list of phases has no other structure of this formula, so none was compared.", "In our tests on compounds of Rh, Ir, Pd, Pt or Au with oxygen or a halogen, the gap in r²SCAN was typically 30 to 50% narrower than HSE06's, which may itself be too wide."], "structure": {"cell": {"a": 9.742, "c": 11.246}, "sites": [["Sr", "18e", 0.3694, 0, 0.25], ["Lu", "6a", 0, 0, 0.25], ["Rh", "6b", 0, 0, 0], ["O", "36f", 0.0214, 0.1768, 0.3853]], "relaxed_in": "r²SCAN", "before_relaxation": {"source": "a guess, made by putting other elements into another crystal's structure, and relaxing or resizing it with learned potentials", "space_group": "R-3c", "cell": {"a": 9.746, "c": 11.2}, "sites": [["Sr", "18e", 0.3689, 0, 0.25], ["Lu", "6a", 0, 0, 0.25], ["Rh", "6b", 0, 0, 0], ["O", "36f", 0.0213, 0.1769, 0.3848]]}}, "values": {"formation_energy_eV_per_atom": -2.829, "energy_above_hull_meV_per_atom": 0, "cohesive_energy_eV_per_atom": 5.76, "band_gap_eV": 2.61, "gap_is_direct": false, "least_direct_gap_eV": 2.65, "density_g_per_cm3": 6.86, "volume_Å3_per_atom": 14.01, "magnetic_order": "none", "dimensions_of_bonding": 3, "is_polar": false, "nearest_neighbours_Å": {"Rh–O": 2.08, "Lu–O": 2.23, "Sr–O": 2.5}, "neighbours": {"Sr": "8 O at 2.50 to 2.72 Å", "Lu": "6 O at 2.23 Å [LuO₆ trigonal prism]", "Rh": "6 O at 2.08 Å [RhO₆ octahedron, angles 86 to 94°]", "O": "1 Rh at 2.08 Å, 1 Lu at 2.23 Å and 4 Sr at 2.50 to 2.72 Å"}, "shortest_distances_of_other_pairs_Å": {"Lu–Rh": 2.81, "Sr–Rh": 3.23, "Sr–Lu": 3.6, "Sr–Sr": 3.61}, "lowest_mixture_of_other_formulas": [{"formula": "Sr4RhO6", "space_group": "R-3c", "share_of_atoms": 0.562, "formation_energy_eV_per_atom": -2.512, "structure_is_from": "the Materials Project"}, {"formula": "SrLu2O4", "space_group": "Pnma", "share_of_atoms": 0.318, "formation_energy_eV_per_atom": -3.634, "structure_is_from": "the Materials Project"}, {"formula": "Sr6Rh5O15", "space_group": "R32", "share_of_atoms": 0.099, "formation_energy_eV_per_atom": -1.992, "structure_is_from": "the Materials Project"}, {"formula": "Rh", "share_of_atoms": 0.021}], "energy_above_that_mixture_meV_per_atom": -64}, "notes_on_the_results": {"notes": ["Through its 8 O, Sr shares faces with 4 Sr and 2 Rh, edges with 4 Sr and 3 Lu, and corners with 4 Sr, 2 Lu and 2 Rh. Through its 6 O, Lu shares faces with 2 Rh, edges with 9 Sr, and corners with 6 Sr. Through its 6 O, Rh shares faces with 6 Sr and 2 Lu, and corners with 6 Sr.", "The relaxed crystal is itself among the listed phases, one built by analogy with a form of Sr₃ErRhO₆.", "No moments survive from a start with parallel spins.", "The band gap is indirect, from Γ to a point near k = (0.46, 0, 0.22). The least direct gap lies at Γ. Here k is in the reciprocal axes of the conventional cell."]}, "run_times": {"relaxation_and_ground_state": ["The learned potential PET-MAD, first guess at the structure, which DFT may not use (22 atoms): 15 s on 4 vCPUs (AMD EPYC).", "r²SCAN single point, 2 runs (22 atoms): 31 s (32 k-points, spin-polarised) and 36 s (128 k-points) on 4 vCPUs (Intel Xeon).", "r²SCAN relaxation (22 atoms, 32 k-points, 5 steps): 26 s on 4 vCPUs (Intel Xeon).", "r²SCAN single point with band energies (22 atoms, 32 k-points, bands at 43 k-points): 8 s on 16 vCPUs (AMD EPYC).", "r²SCAN single point with band energies, 2 runs (22 atoms, 32 k-points): 32 s (bands at 12 k-points) and 62 s (bands at 26 k-points) on 4 vCPUs (Intel Xeon).", "Together these used 16 vCPU-minutes."]}}